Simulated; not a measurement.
{"property": "how strain changes a point defect's energies", "host": "zinc-blende GaAs", "formula": "GaAs", "defect": "Cu on a site of Ga paired with Te on a site of As", "symbol": "Cu_Ga–Te_As", "method": "Plane-wave PAW DFT in our DFT code, in a supercell of 256 sites with one k-point away from Γ, Gaussian smearing of 0.01 eV and no symmetry, at 0 K and without vibrations, dispersion or spin–orbit coupling. Each charge starts from its own lowest site, structure and spin, which a search of many sites, rebonded shapes and random moves had found in r²SCAN and HSE06, without strain and with an older build. HSE06 relaxed the atoms to 0.005 eV/Å without strain, and to 0.01 at each strain of the series. DD-r²SCAN and r²SCAN each moved the atoms again, without strain. Each method has its own lattice and elastic constants, and its cutoff's middle is 390 eV in HSE06, 450 eV in DD-r²SCAN and 450 eV in r²SCAN. DD-r²SCAN is a dielectric-dependent global hybrid on r²SCAN, whose 8.6% of exact exchange is the inverse of r²SCAN's optical permittivity. G₀W₀ gives only the slope of the host's gap, on r²SCAN's orbitals and lattice and among 6×6×6 k-points, and warned that its gap or screening isn't converged. Each relaxed cell was searched for lower electronic states, with an open shell's net spin held. A strained one starts from the unstrained structure and magnetic order, so another form may come lower under strain. Dipoles come from the stress less the perfect supercell's, averaged over the defect's own symmetry. Charged formation energies have Kumagai and Oba's correction, with r²SCAN's static permittivity and its slope in the strain. Their dipoles take the band edge's own slope, in place of the program's estimated offset.", "known_error": "Against measurements, and as a share of their mean size, HSE06 missed the volumes of 12 dopants in Si, Ge, GaAs and diamond by 20% on average, the pressure shifts of 16 levels in Si, Ge, GaAs and InP by 19%, and the traceless dipoles of 6 defects in Si and diamond by 26%, with every clear sign right. Most of those levels' shifts are largely the band's own. No other host was checked, and so no oxide or nitride.", "definitions": "Strain and stress are positive in tension. The conventional cell's a lies along x and its b in the plane of x and y, and tensors are listed as xx, yy, zz, yz, xz and xy. The elastic dipole is minus the formation energy's slope in the strain, with the atoms' chemical potentials fixed. The relaxation volume is that energy's slope in the pressure, where 1 Å³ is 6.24 meV/GPa. It's the crystal's change of volume at a fixed number of sites. An atom's listed neighbours are only its nearest, and may leave out bonds that are over about a tenth longer. A charged defect's values depend on where its electrons go, and have the Fermi level tied to the valence band's top unless they name the conduction band. Where a strain splits either edge, dipoles and slopes take its mean, while the series takes the highest valence state and the lowest conduction one. Under biaxial strain the crystal is a film on the named plane with a free face, and under uniaxial stress a bar along the named direction with free sides, both by linear elasticity. Slopes are for the printed orientation under each equivalent plane or direction. The series takes at each sign the one that lowers the energy most, as if the defect could turn. Each charge is oriented and turned by itself, so the difference of two charges' printed slopes needn't be a level's.", "notes": [], "host_crystal": {"space_group": "F-43m", "a_b_c_Å": {"HSE06": [5.684, 5.684, 5.684], "DD-r²SCAN": [5.658, 5.658, 5.658], "r²SCAN": [5.668, 5.668, 5.668]}, "volume_per_atom_Å3": {"HSE06": 22.95, "DD-r²SCAN": 22.64, "r²SCAN": 22.76}, "bulk_modulus_GPa": {"HSE06": 72, "DD-r²SCAN": 75, "r²SCAN": 72}, "elastic_constants_in_HSE06_GPa": {"C11": 117, "C12": 50, "C44": 60}, "band_gap_eV": {"HSE06": 1.28, "DD-r²SCAN": 1.4, "r²SCAN": 0.96}, "gap_under_pressure_meV_per_GPa": {"HSE06": 117.0, "DD-r²SCAN": 113.9, "r²SCAN": 110.7, "G₀W₀": 123.9}, "dipole_to_add_per_unit_charge_for_the_conduction_band_in_HSE06_eV": [8.4, 8.4, 8.4, 0.0, 0.0, 0.0]}, "states": [{"charge": 0, "net_spin_μB": 1, "structure_in_HSE06": {"point_group_within_0.04_Å": "m", "in_words": "One Te has 1 Cu at 2.60 Å and 3 Ga at 2.65 Å, and lies on a site of As, which in the perfect crystal has 4 neighbours at a mean 2.46 Å. One Cu has 3 As at 2.35 to 2.40 Å and 1 Te at 2.60 Å, and lies 0.19 Å from a site of Ga, which in the perfect crystal has 4 neighbours at a mean 2.46 Å. The largest moments, in μB, are 0.21 on Cu and 0.19 on As.", "nearest_atoms_Å": ["Cu 0.74 -0.74 -0.77", "Te -0.74 0.74 0.77", "As -0.73 -2.12 -1.99", "As 2.12 0.73 -1.99", "As 2.07 -2.06 0.73", "Ga -2.30 2.30 -0.70", "Ga -2.30 -0.74 2.32", "Ga 0.74 2.30 2.32"]}, "Bader_charges_and_volumes_in_HSE06": "Te -0.56 e and 36.0 Å³; Cu +0.22 e and 16.0 Å³; the perfect host's As -0.82 e and 29.4 Å³; the perfect host's Ga +0.82 e and 16.5 Å³", "elastic_dipole_eV": {"HSE06": [4.1, 4.1, 1.4, 1.8, -1.8, 1.4], "DD-r²SCAN": [4.1, 4.1, 1.3, 1.8, -1.8, 1.4], "r²SCAN": [3.8, 3.8, 1.2, 1.8, -1.8, 1.3]}, "relaxation_volume_Å3": {"HSE06": 7.0, "DD-r²SCAN": 6.8, "r²SCAN": 6.5}, "slopes_of_the_formation_energy": {"meV_per_%_of_biaxial_strain": {"(0 0 1)": {"HSE06": -70, "DD-r²SCAN": -70, "r²SCAN": -66}, "(0 1 0), (1 0 0)": {"HSE06": -20, "DD-r²SCAN": -19, "r²SCAN": -18}}, "meV_per_%_of_strain_under_uniaxial_stress": {"[1 1 0]": {"HSE06": -48, "DD-r²SCAN": -48, "r²SCAN": -46}, "[1 -1 0]": {"HSE06": -20, "DD-r²SCAN": -21, "r²SCAN": -20}, "[1 0 -1], [0 1 1]": {"HSE06": -28, "DD-r²SCAN": -28, "r²SCAN": -27}, "[0 1 -1], [1 0 1]": {"HSE06": 9, "DD-r²SCAN": 9, "r²SCAN": 9}}}}, {"charge": -1, "net_spin_μB": 0, "structure_in_HSE06": {"point_group_within_0.04_Å": "3m", "in_words": "One Cu has 3 As at 2.36 Å and 1 Te at 2.57 Å, and lies 0.17 Å from a site of Ga, which in the perfect crystal has 4 neighbours at a mean 2.46 Å. One Te has 1 Cu at 2.57 Å and 3 Ga at 2.64 Å, and lies on a site of As, which in the perfect crystal has 4 neighbours at a mean 2.46 Å.", "nearest_atoms_Å": ["Te 0.74 0.74 -0.74", "Cu -0.74 -0.74 0.74", "As -2.04 -2.04 -0.74", "As 0.74 -2.04 2.04", "As -2.04 0.74 2.04", "Ga 2.29 2.29 0.73", "Ga 2.29 -0.72 -2.29", "Ga -0.72 2.29 -2.29"]}, "Bader_charges_and_volumes_in_HSE06": "Cu +0.17 e and 16.0 Å³; Te -0.54 e and 35.6 Å³", "elastic_dipole_eV": {"HSE06": [3.1, 3.1, 3.1, 0.4, 0.4, -0.4], "DD-r²SCAN": [3.1, 3.1, 3.1, 0.4, 0.4, -0.4], "r²SCAN": [2.9, 2.9, 2.9, 0.4, 0.4, -0.4]}, "relaxation_volume_Å3": {"HSE06": 6.8, "DD-r²SCAN": 6.6, "r²SCAN": 6.3}, "relaxation_volume_with_the_Fermi_level_at_the_conduction_band_Å3": {"HSE06": -11.9, "DD-r²SCAN": -11.7, "r²SCAN": -11.4}, "slopes_of_the_formation_energy": {"meV_per_%_of_biaxial_strain": {"(0 0 1), (0 1 0), (1 0 0)": {"HSE06": -35, "DD-r²SCAN": -35, "r²SCAN": -33}}, "meV_per_%_of_strain_under_uniaxial_stress": {"[1 1 0], [1 0 -1], [0 1 -1]": {"HSE06": -13, "DD-r²SCAN": -13, "r²SCAN": -12}, "[1 -1 0], [0 1 1], [1 0 1]": {"HSE06": -21, "DD-r²SCAN": -21, "r²SCAN": -20}}}}], "levels": [{"transition": "(0/-1)", "above_the_valence_band_eV": {"HSE06": 0.23, "DD-r²SCAN": 0.3, "r²SCAN": 0.18}, "growth_of_its_distance_from_the_valence_band_meV_per_GPa": {"HSE06": -1, "DD-r²SCAN": -1, "r²SCAN": -1}, "growth_of_its_distance_from_the_conduction_band_meV_per_GPa": {"HSE06": 118, "DD-r²SCAN": 115, "r²SCAN": 112}}], "agreement_of_the_methods": "Each of the defect's volumes and slopes has 3 methods. Of the 13 that aren't close to zero, they agree on every sign, and their range is a median 6% of the largest size. A repeat with r²SCAN in VASP gave no value of the relaxation volume of the charge 0. Its run didn't finish.", "series_in_HSE06": {"hydrostatic_pressure": {"volume_change_%": [-1.5, 0.0, 1.5], "pressure_GPa": [1.12, 0.0, -1.04], "band_gap_eV": [1.413, 1.285, 1.158], "charge_0": {"change_in_formation_energy_meV": [47, 0, -47], "mean_distance_from_Te_to_its_1_nearest_Cu_Å": [2.579, 2.598, 2.616], "mean_distance_from_Cu_to_its_3_nearest_As_Å": [2.359, 2.371, 2.383]}, "charge_-1": {"change_in_formation_energy_meV": [46, 0, -47], "mean_distance_from_Cu_to_its_3_nearest_As_Å": [2.345, 2.357, 2.369], "mean_distance_from_Te_to_its_1_nearest_Cu_Å": [2.557, 2.572, 2.589]}, "(0/-1)_above_the_valence_band_eV": [0.233, 0.234, 0.234]}, "biaxial_strain_on_(0 0 1)_unless_another_is_named": {"strain_%": [-2.0, -1.0, 0.0, 1.0, 2.0], "stress_GPa": [-2.67, -1.29, 0.0, 1.2, 2.32], "volume_change_per_unit_strain": 1.15, "band_gap_eV": [1.392, 1.342, 1.285, 1.114, 0.947], "rise_of_the_valence_top_beyond_its_mean_slope_meV": [82, 39, 0, 72, 141], "what_spin–orbit_coupling_would_add_to_that_rise_meV": [1, 1, 0, -29, -48], "charge_0": {"plane": ["(0 1 0)", "(0 1 0)", null, "(0 0 1)", "(0 0 1)"], "change_in_formation_energy_meV": [-7, 2, 0, -75, -156], "mean_distance_from_Te_to_its_1_nearest_Cu_Å": [2.57, 2.581, 2.598, 2.613, 2.627], "mean_distance_from_Cu_to_its_3_nearest_As_Å": [2.351, 2.361, 2.371, 2.38, 2.389]}, "charge_-1": {"change_in_formation_energy_meV": [-18, -5, 0, -109, -217], "mean_distance_from_Cu_to_its_3_nearest_As_Å": [2.339, 2.348, 2.357, 2.366, 2.376], "mean_distance_from_Te_to_its_1_nearest_Cu_Å": [2.549, 2.56, 2.572, 2.586, 2.601]}, "(0/-1)_above_the_valence_band_eV": [0.223, 0.227, 0.234, 0.2, 0.172]}, "uniaxial_stress_along_[1 1 0]_unless_another_is_named": {"strain_%": [-1.0, 0.0, 1.0], "stress_GPa": [-1.25, 0.0, 1.19], "volume_change_per_unit_strain": 0.56, "band_gap_eV": [1.27, 1.285, 1.2], "rise_of_the_valence_top_beyond_its_mean_slope_meV": [59, 0, 34], "what_spin–orbit_coupling_would_add_to_that_rise_meV": [-24, 0, -7], "charge_0": {"direction": ["[0 1 -1]", null, "[1 1 0]"], "change_in_formation_energy_meV": [-30, 0, -48], "mean_distance_from_Te_to_its_1_nearest_Cu_Å": [2.591, 2.598, 2.602], "mean_distance_from_Cu_to_its_3_nearest_As_Å": [2.364, 2.371, 2.377]}, "charge_-1": {"direction": ["[1 1 0]", null, "[1 -1 0]"], "change_in_formation_energy_meV": [-47, 0, -57], "mean_distance_from_Cu_to_its_3_nearest_As_Å": [2.353, 2.357, 2.363], "mean_distance_from_Te_to_its_1_nearest_Cu_Å": [2.566, 2.572, 2.577]}, "(0/-1)_above_the_valence_band_eV": [0.217, 0.234, 0.226]}}, "run_times": ["HSE06 relaxation and search for lower states of the perfect supercell, in our DFT code (256 atoms): 90 s on one H200.", "HSE06 relaxation and search for lower states, in our DFT code, 2 runs (256 atoms): 127 to 220 s each on one H100.", "HSE06 relaxations and searches for lower states under strain of the perfect supercell, in our DFT code, 6 runs (256 atoms): 166 to 315 s each on one H200.", "HSE06 relaxations and searches for lower states under strain, in our DFT code, 2 runs (256 atoms): 848 to 970 s each on one H100.", "DD-r²SCAN relaxation and search for lower states of the perfect supercell, in our DFT code (256 atoms): 122 s on one H200.", "DD-r²SCAN relaxation and search for lower states, in our DFT code, 2 runs (256 atoms): 146 to 184 s each on one H100.", "r²SCAN relaxation and search for lower states of the perfect supercell, in our DFT code (256 atoms): 281 s on 32 vCPUs (AMD EPYC).", "r²SCAN relaxation and search for lower states, in our DFT code, 2 runs (256 atoms): 965 to 1,308 s each on 32 vCPUs (AMD EPYC 9755, Intel Xeon Platinum 8488C)."]}